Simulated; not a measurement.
{"subject": "CdTe with Br on 1.56% of the Te sites (2.3×10²⁰ cm⁻³)", "series": ["Dopants on 1.56% of the Te sites of CdTe (2.3×10²⁰ cm⁻³)", "Br on Te in CdTe"], "host": {"name": "CdTe", "space_group": "F-43m", "conventional_vectors_ang": {"a": [6.517, 0.0, 0.0], "b": [0.0, 6.517, 0.0], "c": [0.0, 0.0, 6.517]}, "about": "Its lattice was relaxed beforehand in our DFT code, with r²SCAN+rVV10.", "conduction_edge_at": "Γ", "valence_edge_at": "Γ"}, "cell": {"about": "One neutral dopant in a periodic cell with the undoped lattice, so the dopants form an ordered array, all of them substitutional, with no pairs, clusters or compensating defects. It doesn't show whether so much can be dissolved, or how much of it would be active in a real sample. In particular, one neutral dopant can't form a negative DX centre by taking another's electron.", "formula": "Cd64Te63Br", "nearest_dopants_apart_ang": 18.4, "vectors_ang": [[0.0, 13.034, 13.034], [13.034, 0.0, 13.034], [13.034, 13.034, 0.0]]}, "structure": {"method": "r²SCAN in VASP 6.6.1 (our patched build), on a k-mesh of 3×3×3, through Γ, with our own optimiser. PBEsol first relaxed 6 starts with no symmetry in a cell of 64 atoms: the dopant on its site, with its neighbours moved out or in, with a bond broken in either of two ways, and shaken. r²SCAN then relaxed the lowest few there, each with the symmetry that it nearly had, and the best once more with no symmetry and a bond stretched. The lowest, and up to three others that might be lower at this concentration, were then relaxed in this cell. A form with less symmetry is taken only if it's lower by about 0.03 eV. In r²SCAN, a dopant whose valence differs from the replaced atom's began with a moment, and unless one is given lost it, or was lower without it. A hybrid's own relaxation, which wasn't run, might trap a carrier that this leaves free.", "site": "Te site, beside 4 Cd", "point_group": "-43m", "keeps_the_site's_symmetry": true, "dopant's_move_ang": 0.0, "bonds_ang": ["Cd 2.942", "Cd 2.942", "Cd 2.942", "Cd 2.942"], "the_replaced_atom's_bonds_ang": ["Cd 2.822", "Cd 2.822", "Cd 2.822", "Cd 2.822"], "atoms_near_the_dopant_ang": ["Br 0.000 0.000 0.000", "Cd -1.699 1.699 1.699", "Cd 1.699 -1.699 1.699", "Cd -1.699 -1.699 -1.699", "Cd 1.699 1.699 -1.699"]}, "lattice_strain": {"method": "r²SCAN in VASP 6.6.1 (our patched build): the doped cell's stress, less the undoped cell's and corrected for the plane waves' cutoff and the forces left on its atoms, over the host's stiffness. This is the strain that would free the cell, to first order, averaged over the dopant's orientations. It includes the free carriers' own effect. The bands below are at the undoped lattice, and the gap's further change is the undoped host's under this strain, in r²SCAN.", "known_error": "Against measured lattices, for 17 dopants in Si, Ge, diamond, GaAs, GaSb and two oxides, the median error in the strain over the dopants' density was 0.25 Å³, or 9%, with every sign right, which passed our check. In those oxides, Nb's in SrTiO₃ was 1% too large, and Sn's in In₂O₃ 37% too small. It has no layered host.", "mean_linear_strain_percent": 0.101, "linear_strain_over_the_dopants'_density_ang3": 4.46, "gap's_further_change_eV": -0.01}, "bands": {"method": "Each method is a self-consistent run in VASP 6.6.1 (our patched build) on the structure above, with a Gaussian smearing of 0.08 eV and no spin–orbit coupling. Our own script unfolds its orbitals by projecting them on the host's Bloch states. A doped cell's band edge is where most of the weight of the host's edge state has gone, so the dopant's own states may lie in the gap beyond it. Where the dopant splits degenerate states, an edge or valley is the mean of those that fold onto one k-point of the cell. Changes are from the same cell with no dopant, and an edge's own shift is against the mean potential at the cores of the host's atoms beyond the dopant's neighbours. A share on an atom is that of the weight within all the atoms' spheres. Carriers count as free where over half of their orbital (or 35%, if that gives a whole number of them) lies on the host's few states nearest the edge, or nearly all on its nearest dozen, and the edge itself holds some. Two filled orbitals that share one such state evenly count as one. The plane waves reach 330 eV, with the PAW files Br_GW, Cd_GW and Te_GW. The undoped host's Fermi surface for that many carriers comes from fine k-meshes of its primitive cell, in the same method, at 0 K, and gives the rigid bands' values. The unfolded band's shift and slope at 2 pairs of k-points then give the values with the dopant, and those with the same carriers in a uniform background in its place. Those points lie away from the array's Bragg planes, on HSE06's surface for the nearest of 0.5, 1, 2 or 3 carriers in the cell. An ordered array also slows an orbital just by mixing in the host's states that it folds nearby, as a random alloy wouldn't. So the slope is divided by that which the same mixture of up to 14 of the nearest would have in the rigid bands. The Fermi level and the edges keep the array's repulsion between those states, except among nearly level ones, whose mean is taken. The optical mass is ne²/ε₀ωp², with ωp unscreened, so a measured plasma edge lies lower by about √ε∞. It has no enhancement by phonons. None of these functionals has the carriers' dynamical screening, which narrows a real doped crystal's gap, and only the hybrid has part of their exchange. The absorption edge is the lowest vertical transition that the carriers don't block, whether or not it's allowed, with no excitons or band tails. The band that holds no carriers is taken to shift as its edge does. The array folds host states near the conduction edge onto each other, and the dopant's self-consistent potential mixes them. The scattering potential is the root-mean-square matrix element between those that first become nearly level, about 0.82 eV from the edge and 0.42 Å⁻¹ apart, times the cell's volume. Where a second band is nearly level at the same wavevector, the mean includes the element with it too, which may be zero by symmetry. In the Born approximation the rate of scattering between them goes as its square. It isn't a mobility, and says nothing of scattering between other states. It's left out where the dopant mixes them strongly with further levels.", "known_error": "The masses missed our check against measured plasma energies: for 10 pairs of host and dopant, HSE06's median error was 32%, and the meta-GGAs' 19 to 34%. In HSE06, Mo in In₂O₃ got no mass, and counts as a miss. P in Ge was within 1%, Sn in In₂O₃ about 10% too light, C in GaAs 45% too heavy, and Nb in SrTiO₃ 65% too light. Two labs' masses for Al in ZnO themselves differ by a factor of 1.8. The rise of the absorption edge, or of the Fermi level over the valence edge, missed our check: for 10 donors in oxides and GaN, HSE06's was always above the measured one, by a median of 0.24 eV, or 82%, and the meta-GGAs' by 0.23 to 0.29 eV. It had the right order in 39 of the 41 pairs of one lab's samples that differ by over 0.05 eV. The gap's narrowing by carriers missed our check: for Si in β-Ga₂O₃ and Zn in GaAs, HSE06 gave only about 12% of that inferred from measurements, and the meta-GGAs about 5%. In our tests on F in ZnO and Al in Si, a cutoff of 620 eV with finer grids moved the meta-GGAs' change of gap, Fermi level and mass by at most 1%. For Al in 54 atoms of Si, a finer k-mesh moved HSE06's by 3%, 1% and under 1%. The array's shape matters. For 147 dopants in two shapes of cell, scaled to one concentration, r²SCAN's change of gap differed by a median of 0.012 eV (28% of it), and for one in ten by over 0.04 eV, or more than its own size. Between two shapes of cell, for 120 donors and acceptors in r²SCAN, the dopant's effect on the Fermi level differed by a median of 0.006 eV (2% of its depth), and for one in ten by over 0.04 eV (9%). Its effect on the mass differed by under 4% of the mass for nine in ten.", "r²SCAN, a meta-GGA": {"k_mesh": "3×3×3, through Γ", "spin": "It was run without spin.", "outcome": "Each dopant gives 1 free electron to the host's conduction band, or 2.3×10²⁰ cm⁻³.", "undoped_gap_eV": 1.208, "gap_change_eV": -0.037, "conduction_edge": {"shift_eV": -0.062, "weight_kept_percent": 97, "on_the_dopant_percent": 0.6}, "valence_edge": {"shift_eV": -0.025, "weight_kept_percent": 97, "on_the_dopant_percent": 0.2}, "free_electrons": {"with_the_dopant": {"fermi_level_above_the_conduction_edge_eV": 0.749, "fermi_level_above_the_valence_edge_eV": 1.92, "absorption_edge's_rise_eV": 0.767, "optical_mass_in_electron_masses": 0.282, "unscreened_plasma_energy_eV": 1.05}, "undoped_in_a_uniform_background": {"gap_change_eV": -0.005, "fermi_level_above_the_conduction_edge_eV": 0.779, "absorption_edge's_rise_eV": 0.828, "optical_mass_in_electron_masses": 0.273, "unscreened_plasma_energy_eV": 1.07}, "undoped_with_rigid_bands": {"fermi_level_above_the_conduction_edge_eV": 0.777, "absorption_edge's_rise_eV": 0.832, "optical_mass_in_electron_masses": 0.274, "unscreened_plasma_energy_eV": 1.07, "states_at_the_fermi_level_per_eV_cm3": 7.1e+20}, "rigid_bands'_change_with_spin_orbit_coupling": {"fermi_level's_depth_eV": 0.012, "optical_mass_percent": 1}}, "band_at_the_fermi_surface": {"slope_over_the_undoped_band's": 0.97, "at_each_pair_of_k_points": [0.97, 0.97], "with_only_the_seven_nearest_put_down_to_the_array": 0.96, "with_the_array's_own_slowing": 0.93, "weight_kept_percent": 88, "on_the_dopant_percent": 1.5, "mostly_in_its_shell": "s", "on_the_replaced_atom_when_undoped_percent": 0.9}, "scattering_potential_for_electrons_eV_ang3": 180.0}, "TASK, a meta-GGA made for band gaps": {"k_mesh": "3×3×3, through Γ", "spin": "It was run without spin.", "outcome": "Each dopant gives 1 free electron to the host's conduction band, or 2.3×10²⁰ cm⁻³.", "undoped_gap_eV": 1.981, "gap_change_eV": -0.041, "conduction_edge": {"shift_eV": -0.066, "weight_kept_percent": 98, "on_the_dopant_percent": 0.6}, "valence_edge": {"shift_eV": -0.025, "weight_kept_percent": 96, "on_the_dopant_percent": 0.1}, "free_electrons": {"with_the_dopant": {"fermi_level_above_the_conduction_edge_eV": 0.641, "fermi_level_above_the_valence_edge_eV": 2.58, "absorption_edge's_rise_eV": 0.656, "optical_mass_in_electron_masses": 0.302, "unscreened_plasma_energy_eV": 1.01}, "undoped_in_a_uniform_background": {"gap_change_eV": -0.016, "fermi_level_above_the_conduction_edge_eV": 0.665, "absorption_edge's_rise_eV": 0.705, "optical_mass_in_electron_masses": 0.295, "unscreened_plasma_energy_eV": 1.03}, "undoped_with_rigid_bands": {"fermi_level_above_the_conduction_edge_eV": 0.662, "absorption_edge's_rise_eV": 0.718, "optical_mass_in_electron_masses": 0.296, "unscreened_plasma_energy_eV": 1.02, "states_at_the_fermi_level_per_eV_cm3": 7.6e+20}}, "band_at_the_fermi_surface": {"slope_over_the_undoped_band's": 0.98, "at_each_pair_of_k_points": [0.98, 0.98], "with_only_the_seven_nearest_put_down_to_the_array": 0.97, "with_the_array's_own_slowing": 0.95, "weight_kept_percent": 91, "on_the_dopant_percent": 1.1, "mostly_in_its_shell": "s", "on_the_replaced_atom_when_undoped_percent": 0.8}, "scattering_potential_for_electrons_eV_ang3": 160.0}, "LAK, a meta-GGA made for gaps and bonding": {"k_mesh": "3×3×3, through Γ", "spin": "It was run without spin.", "outcome": "Each dopant gives 1 free electron to the host's conduction band, or 2.3×10²⁰ cm⁻³.", "undoped_gap_eV": 1.41, "gap_change_eV": -0.043, "conduction_edge": {"shift_eV": -0.067, "weight_kept_percent": 97, "on_the_dopant_percent": 0.7}, "valence_edge": {"shift_eV": -0.024, "weight_kept_percent": 97, "on_the_dopant_percent": 0.1}, "free_electrons": {"with_the_dopant": {"fermi_level_above_the_conduction_edge_eV": 0.712, "fermi_level_above_the_valence_edge_eV": 2.079, "absorption_edge's_rise_eV": 0.723, "optical_mass_in_electron_masses": 0.286, "unscreened_plasma_energy_eV": 1.04}, "undoped_in_a_uniform_background": {"gap_change_eV": -0.002, "fermi_level_above_the_conduction_edge_eV": 0.747, "absorption_edge's_rise_eV": 0.8, "optical_mass_in_electron_masses": 0.275, "unscreened_plasma_energy_eV": 1.06}, "undoped_with_rigid_bands": {"fermi_level_above_the_conduction_edge_eV": 0.747, "absorption_edge's_rise_eV": 0.801, "optical_mass_in_electron_masses": 0.275, "unscreened_plasma_energy_eV": 1.06, "states_at_the_fermi_level_per_eV_cm3": 7.1e+20}}, "band_at_the_fermi_surface": {"slope_over_the_undoped_band's": 0.96, "at_each_pair_of_k_points": [0.96, 0.96], "with_only_the_seven_nearest_put_down_to_the_array": 0.94, "with_the_array's_own_slowing": 0.91, "weight_kept_percent": 84, "on_the_dopant_percent": 1.8, "mostly_in_its_shell": "s", "on_the_replaced_atom_when_undoped_percent": 0.9}, "scattering_potential_for_electrons_eV_ang3": 210.0}, "no_result": {"HSE06": "It wasn't run in this cell."}, "agreement": "The methods agree on the number of free carriers. At the undoped lattice the gap narrows in r²SCAN, TASK and LAK. Against the rigid bands', the optical mass changes by no more than 8% in r²SCAN, TASK and LAK."}, "run_times": ["PBEsol relaxation of a doped cell in VASP, 6 runs (64 atoms): 531 to 1,056 s each on 8 vCPUs (AMD EPYC, Intel Xeon).", "r²SCAN relaxation of a doped cell in VASP, 3 runs (64 to 128 atoms): 770 to 4,555 s each on 32 vCPUs (AMD EPYC, Intel Xeon).", "r²SCAN bands of the doped cell in VASP (128 atoms): 3,261 s on 32 vCPUs (Intel Xeon).", "r²SCAN bands of the undoped cell in VASP (128 atoms): 3,912 s on 32 vCPUs (AMD EPYC).", "r²SCAN bands of the undoped cell with carriers in a uniform background in VASP (128 atoms): 4,687 s on 32 vCPUs (AMD EPYC).", "TASK bands of the doped cell in VASP (128 atoms): 3,426 s on 32 vCPUs (AMD EPYC).", "TASK bands of the undoped cell in VASP (128 atoms): 3,342 s on 32 vCPUs (AMD EPYC).", "TASK bands of the undoped cell with carriers in a uniform background in VASP (128 atoms): 3,345 s on 32 vCPUs (AMD EPYC).", "LAK bands of the doped cell in VASP (128 atoms): 3,610 s on 32 vCPUs (Intel Xeon).", "LAK bands of the undoped cell in VASP (128 atoms): 12,432 s on 32 vCPUs (AMD EPYC).", "LAK bands of the undoped cell with carriers in a uniform background in VASP (128 atoms): 4,295 s on 32 vCPUs (AMD EPYC).", "r²SCAN stress of the doped cell in VASP (128 atoms): 4,556 s on 32 vCPUs (AMD EPYC).", "r²SCAN stress of the undoped cell in VASP (128 atoms): 3,482 s on 32 vCPUs (AMD EPYC)."]}